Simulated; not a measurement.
{"formula": "LaVO4", "space_group": "P2_1/c", "property": "the electronic and static permittivities, Born charges and optical vibrations at Γ", "method": {"name": "the dielectric response, starting from the crystal as relaxed in BLYP", "program": "our DFT code", "run_in": "BLYP", "as_run": ["Our DFT code calculated the response to a field and the vibrations at Γ by perturbation theory in BLYP, for the relaxed crystal. The k-mesh may be coarse for the vibrations. It wasn't refined further, since a small error in their forces would change the static permittivity by under 4%."], "by_quantity": ["birefringence: BLYP, of the electrons alone, at long wavelengths; in size", "refractive index: BLYP, of the electrons alone, at long wavelengths"], "in_general": "Perturbation theory gives the electronic permittivity and, except in most magnets, the Born charges. Where it can't take the ground state's functional, another stands in. Harmonic vibrations give the ions' part. Against measurements, r²SCAN's electronic permittivity was typically 5% off (HSE06's 2%), at worst 31% high or 66% low, and the top frequency 3%. Across 120 crystals, r²SCAN's static permittivity was typically 4% off below 20, and 21% above. Our DFT code gives the electrons' response and force constants. A repeat uses VASP. Our own scripts take slopes where runs give only forces or Berry phases, impose symmetry and sum rules, find the modes, and apply Gonze and Lee's formulas."}, "notes": ["Our DFT code calculated the response to a field and the vibrations at Γ by perturbation theory in BLYP, for the relaxed crystal. The k-mesh may be coarse for the vibrations. It wasn't refined further, since a small error in their forces would change the static permittivity by under 4%."], "values": {"electronic_permittivity": 4.32, "static_permittivity": 17.9, "refractive_index": 2.079, "birefringence": 0.155, "lowest_optical_vibration_at_Γ_in_cm⁻¹": 66, "highest_vibration_at_Γ_without_the_longitudinal_shift_in_cm⁻¹": 849, "highest_vibration_at_Γ_with_the_longitudinal_shift_in_cm⁻¹": 887}, "structure": {"cell": {"a": 6.864, "b": 7.424, "c": 8.568, "beta": 125.64}, "sites": [["La", "4e", 0.1836, 0.1522, 0.2788], ["V", "4e", 0.3117, 0.6611, 0.1996], ["O", "4e", 0.1172, 0.657, 0.6141], ["O", "4e", 0.1741, 0.0029, 0.7503], ["O", "4e", 0.3478, 0.5979, 0.0252], ["O", "4e", 0.3964, 0.2146, 0.1161]], "relaxed_in": "BLYP", "starting_structure": "a measured one from the Crystallography Open Database"}, "notes_on_the_results": {"notes": ["Electronic permittivity ε∞, with the ions held: 4.20 along b, and from 4.06 to 4.71 in the plane of a and c, with a mean of 4.32. Well below the gap and above the vibrations, the mean gives a refractive index of 2.079, and the birefringence is 0.155.", "Born charges in e, as means over directions: La +4.61 (principal values +4.27, +4.48 and +5.07), V +3.59 (principal values +3.07, +3.34 and +4.36), O1 −2.12 (principal values −3.59, −1.69 and −1.08), O2 −2.11 (principal values −3.68, −1.82 and −0.83), O3 −1.98 (principal values −3.61, −1.40 and −0.92), O4 −1.99 (principal values −3.45, −1.74 and −0.77).", "Static permittivity, with the ions free and the cell held: 16.8 along b, and from 15.9 to 21.1 in the plane of a and c, with a mean of 17.9. Of the 13.6 that the ions add to the mean, 3.50 comes from the vibration at 149 cm⁻¹ (kinetic energy 45% O, 39% La and 15% V), 1.73 from that at 140 cm⁻¹ (52% O, 30% La and 18% V) and 1.67 from that at 128 cm⁻¹ (43% La, 41% O and 16% V). The lowest vibration that adds 0.1 or more is at 75 cm⁻¹ (80% La and 13% O), and adds 0.40. The polar vibrations' mean frequency, weighted by what each adds and taken over inverse squares, is 131 cm⁻¹.", "Optical vibrations at Γ, without the longitudinal shift, run from 66 to 849 cm⁻¹, and number 69. The lowest one's kinetic energy is 81% La and 13% O, and the highest one's 79% O and 21% V. With the field that a long polar wave brings, the highest frequency in any direction is 887 cm⁻¹, and that vibration's kinetic energy is 67% O and 33% V."]}, "run_times": {"this_calculation": ["Our DFT code, BLYP DFPT Γ-point phonons, permittivity and Born charges with their ground state (24 atoms, 30 k-points, 30-point k-mesh for the density and further k-points of its own for the field's response): 60 s on 16 vCPUs (AMD EPYC)."]}}